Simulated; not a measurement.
{"formula": "C2H3Cl3", "space_group": "Pnma", "property": "Bader charges", "method": {"name": "r²SCAN+rVV10, with Bader's analysis of the density", "program": "our DFT code", "known_error": "In our tests on over 100 crystals, our DFT code's and VASP's mean charges of an element differed by 0.01 e in the median, and by about 0.3 e at most, in perchlorates, where our DFT code's match a calculation with all the electrons."}, "notes": ["Sites are numbered by element in the order of the structure's list, and are given only where an element's atoms differ by 0.05 e or more.", "A Bader charge is not an oxidation state: in a salt it's usually smaller, and in an alloy it also counts how the atoms share the space.", "Our own script averages the atoms' charges, and gives any maximum of the density on a bond between two like atoms of a non-metal or metalloid to those atoms.", "The remaining notes are on the crystal's structure and ground state.", "In a crystal of molecules, the gap in r²SCAN+rVV10 was typically 35 to 45% narrower than by G₀W₀ in our tests."], "values": {"mean_charges_e": {"C": 0.19, "H": 0.07, "Cl": -0.2}, "charges_of_unlike_sites_e": {"C1": 0.02, "C2": 0.36}, "mean_basin_volumes_Å3": {"C": 7.9, "H": 6.4, "Cl": 29.0}}, "structure": {"cell": {"a": 11.261, "b": 7.701, "c": 5.705}, "sites": [["C", "4c", 0.0479, 0.25, 0.2228], ["C", "4c", 0.4163, 0.25, 0.3198], ["H", "4c", 0.0645, 0.25, 0.4111], ["H", "8d", 0.0871, 0.1344, 0.1446], ["Cl", "4c", 0.3851, 0.25, 0.6277], ["Cl", "8d", 0.1513, 0.5616, 0.6933]], "relaxed_in": "r²SCAN+rVV10", "starting_structure": "a measured one from the Crystallography Open Database"}, "ground_state": {"method": "r²SCAN+rVV10", "program": "our DFT code", "energy_above_hull_meV_per_atom": 167, "magnetic_order": "none"}, "notes_on_the_results": {"notes": ["The remaining notes are on the crystal's structure and ground state.", "Its volume ends 9% smaller than in the measured structure from which it began. The calculation leaves out thermal and zero-point expansion.", "Another structure of this formula, a measured one (COD 7103362) in space group P2_1/c, made of separate C₂H₃Cl₃ molecules whose atoms are bonded differently, lies 22 meV per atom below the crystal."]}, "run_times": {"this_property": ["Our DFT code, r²SCAN+rVV10 single point with Bader charges (32 atoms, 80 k-points): 11 s on 16 vCPUs (AMD EPYC)."]}}